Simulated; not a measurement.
{"series": "the O 1s line of O that is bonded to one In and one Si at an interface, from that of the amorphous InGaZnO₄ there, by the stack", "what_changes": "the stack, and the atom's own place and strain", "about": "These values are gathered from the members' own records, and the series may have further members that aren't given here. A pair of members is compared in the methods that have both. The methods disagree on it if two put it in opposite orders, each by more than any stated margin, and it's otherwise too close to tell if one is within that margin. Signs are counted likewise. A percentage is null where the mean size is within the margin. Agreement between methods doesn't show that they're right.", "quantities": [{"quantity": "its shift, in eV", "methods_and_checks": ["XPS binding energies by ΔSCF in VASP 6.6.1, with plane waves to 420 eV and PAW potentials, in the screened hybrid HSE06, the meta-GGA r²SCAN and the GGA PBEsol, each self-consistent. A binding energy is the total energy with one core electron taken from one atom, less the ground state's, with the atoms held. The valence electrons relax about the hole. The hole is spherical and has no spin, and the other core electrons are frozen, so there are no multiplets, spin–orbit splittings, satellites or widths. The structures were relaxed beforehand in our DFT code's HSE06. The runs have the one k-point (¼, ¼, ¼). The electron leaves the cell, and the hole's periodic images are removed by this study's own solution of Komsa and Pasquarello's model, with the layers' calculated optical permittivities. That leaves a lone hole at its nearest interface, with the thick layer on each side going on for ever, and with any layer of under 8.5 Å between them as it is. No layer has free carriers. Each binding energy is calculated as a difference from the same line in a gas, and put on an absolute scale by the measured O 1s at 539.9 eV in H₂O (as given in Huang, J. Chem. Theory Comput., 20, 7990, 2024). A shift uses no measured value. The valence edge of amorphous InGaZnO₄ is its bulk's, at the layer's middle in the clean stack, in each functional's own bands, and a crystal's includes spin–orbit coupling. Its distance from this cell's last filled level is our DFT code's, with r²SCAN's for PBEsol. A measurement from the Fermi level is higher by that level's height over the edge. Against measurements, this study's HSE06 values (r²SCAN's at metals) were off on average by 0.32 eV (28.4%) in 55 shifts of atoms at interfaces or defects (with the right sign in 50 of the 51 of 0.3 eV or more), 0.33 eV (12.1%) in 16 shifts between layers (with the right sign in 16 of the 16 of 0.3 eV or more) and 0.42 eV (42% of a typical shift of 1 eV) in 38 lines counted from another element's or from a metal's Fermi level. Our marks are 25% with nine right signs in ten for each of the first two groups, and 0.5 eV for the third. By those, the first misses. Without GeO₂'s values, whose miss led us to change Ge's PAW file, the first group was 0.29 eV (26.6%) off, and the first misses. 49 more measured values have no calculated one. A measured peak's assignment to a bonding is itself often inferred, and some were measured on another shell, as Ga's and Ge's 3d. Of the shifts in the first two groups, O's 12 were 0.50 eV (32.1%) off. As a test of the frozen core, HSE06's shifts between gas molecules were set against all-electron ΔSCF in PySCF: O 1s was, on average over 15 shifts, 0.02 eV (1%) off. Each value is one atom's, in one small model, and atoms of one bonding differ by a few tenths of an eV in a glass. The core is frozen but for the hole."], "members": [{"member": "O100 in a stack of amorphous SiO₂ on amorphous InGaZnO₄ (model 2), 1.8 Å into the amorphous SiO₂ from interface 2", "HSE06": -0.35, "r²SCAN": -0.34, "PBEsol": -0.37}, {"member": "O131 in a stack of amorphous SiO₂ on amorphous InGaZnO₄, 2.1 Å into the amorphous SiO₂ from interface 1", "HSE06": -0.26, "r²SCAN": -0.23, "PBEsol": -0.27}, {"member": "O213 in a stack of amorphous SiO₂ on amorphous InGaZnO₄, 0.8 Å into the amorphous InGaZnO₄ from interface 2", "HSE06": 0.42, "r²SCAN": 0.42, "PBEsol": 0.34}, {"member": "O90 in a stack of amorphous SiO₂ on amorphous InGaZnO₄ (model 2), 0.2 Å into the amorphous InGaZnO₄ from interface 1", "HSE06": 0.42, "r²SCAN": 0.41, "PBEsol": 0.31}], "agreement": {"margin": 0.1, "all methods": {"on_each_member's_sign": {"agree": 4, "disagree": 0}, "on_each_pair's_order": {"agree": 4, "disagree": 0, "too_close_to_tell": 2}}, "r²SCAN against HSE06": {"on_each_member's_sign": {"agree": 4, "disagree": 0}, "on_each_pair's_order": {"agree": 4, "disagree": 0, "too_close_to_tell": 2}, "mean_difference": 0.0075, "mean_absolute_difference_as_percent_of_the_mean_size": 3.4, "mean_absolute_difference_in_changes_between_members_as_percent_of_their_mean_size": 4.3}, "PBEsol against HSE06": {"on_each_member's_sign": {"agree": 4, "disagree": 0}, "on_each_pair's_order": {"agree": 4, "disagree": 0, "too_close_to_tell": 2}, "mean_difference": -0.055, "mean_absolute_difference_as_percent_of_the_mean_size": 15.2, "mean_absolute_difference_in_changes_between_members_as_percent_of_their_mean_size": 12.0}}}]}